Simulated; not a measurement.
{"formula": "BaRh4B4", "space_group": "P4_2/n", "property": "plasma frequency and Fermi velocity", "method": {"name": "r²SCAN", "program": "The DFT code and BoltzTraP2 26.3.1", "known_error": "In our tests on 28 metals, its plasma frequencies missed the measured ones by 13% in the median and were mostly too high, most of all in the magnets Fe and FeSn, at 1.7 and 2.6 times the measured."}, "notes": ["BoltzTraP2 interpolated the bands from 324 irreducible k-points. The sums over the Fermi surface are at 300 K, without spin–orbit coupling. The plasma frequency is Drude's, unscreened. All electrons are taken to have one mean free path λ, which isn't calculated. Correlations that make electrons heavier are left out."], "structure": {"origin_choice": 2, "cell": {"a": 7.745, "c": 3.959}, "sites": [["Ba", "2a", 0.25, 0.25, 0.25], ["Rh", "8g", 0.099, 0.6386, 0.1465], ["B", "8g", 0.0387, 0.9119, 0.1465]], "relaxed_in": "r²SCAN", "starting_structure": "a calculated one from the Alexandria database"}, "values": {"plasma_frequency_eV": 2.92, "rms_fermi_velocity_1e5_m_per_s": 2.78, "resistivity_times_mean_free_path_1e-16_ohm_m2": 18.0, "lowest_plasma_frequency_eV": 1.99, "highest_plasma_frequency_eV": 4.2, "resistivity_times_mean_free_path_along_best_axis_1e-16_ohm_m2": 9.93, "resistivity_times_mean_free_path_along_worst_axis_1e-16_ohm_m2": 30.3}, "ground_state": {"method": "r²SCAN", "program": "dft", "energy_above_hull_meV_per_atom": 55, "magnetic_order": "none"}, "notes_on_the_results": {"notes": ["The plasma frequency is 1.99 eV in the ab plane and 4.20 along c, with a root mean square of 2.92. On their own k-mesh, these sums have 0.56 states per eV and atom at the Fermi level.", "The resistivity times λ is 30.3 × 10⁻¹⁶ Ω m² in the ab plane and 9.93 along c, with a harmonic mean of 18.0."]}, "run_times": {"this_property": ["r²SCAN single point with band energies, 5 runs (18 atoms, 180 k-points): from 7 s (bands at 49 k-points) to 20 s (bands at 320 k-points) on 16 vCPUs, summing to 72 s.", "BoltzTraP2, band interpolation and Boltzmann transport, 3 runs (18 atoms, 5 bands): from 3 s (49 irreducible k-points) to 3 s (324 irreducible k-points) on 4 vCPUs (AMD EPYC), summing to 9 s.", "Together these used 20 vCPU-minutes."]}}